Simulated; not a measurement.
{"formula": "Sr2CrO4", "space_group": "Pna2_1", "property": "refractive index and optical absorption", "method": {"name": "r²SCAN+U by independent particles, moved to HSE06's gap, without excitons, local fields, phonons or spin–orbit coupling", "program": "dft", "known_error": "We have no test on magnets, and in our tests on 54 other crystals with direct gaps over 1.2 eV, it missed the refractive index measured below the gap by 3% on average."}, "notes": ["In a magnet one shift for all transitions is crude, and those within an ion's own shell, which colour many such crystals, are missing.", "The onsets share the error of HSE06's gap. In our tests on 44 magnetic insulators of 3d metals, HSE06 missed the measured gap, mostly an edge of absorption, by 0.7 eV on average, and was usually too wide.", "Coordinates of k are in the reciprocal axes of the conventional cell.", "The remaining notes are on the crystal's structure and ground state.", "In our tests on oxides, the gap in r²SCAN with a U missed measured ones by 0.5 eV on average, and was about as often too wide as too narrow.", "r²SCAN+U can choose the wrong magnetic order, or give one to a crystal that really has none."], "caution": "The crystal's structure or ground state is in some doubt; see the notes after the results.", "values": {"refractive_index_at_long_wavelengths": 1.9, "electronic_permittivity": 3.61, "refractive_index_at_589_nm": 1.94, "refractive_index_at_589_nm_by_polarisation": {"along a": 1.95, "along b": 1.94, "along c": 1.94}, "birefringence_at_long_wavelengths": 0.012, "birefringence_at_589_nm": 0.011, "abbe_number": 29, "onset_of_direct_absorption_at_1_per_μm_eV": 3.63, "onset_above_band_gap_eV": 0.05, "onset_of_direct_absorption_at_10_per_μm_eV": 4.01, "direct_absorption_at_589_nm_per_μm": 0, "efficiency_of_an_ideal_solar_cell_0.5_μm_thick_by_direct_absorption_percent": 0.6}, "structure": {"cell": {"a": 14.157, "b": 5.809, "c": 10.014}, "sites": [["Sr", "4a", 0.0477, 0.2282, 0], ["Sr", "4a", 0.1199, 0.1908, 0.3641], ["Sr", "4a", 0.1301, 0.7219, 0.7755], ["Sr", "4a", 0.2048, 0.6903, 0.1389], ["Cr", "4a", 0.0245, 0.2755, 0.65], ["Cr", "4a", 0.2286, 0.6954, 0.4917], ["O", "4a", 0.0129, 0.054, 0.7671], ["O", "4a", 0.0302, 0.475, 0.22], ["O", "4a", 0.0453, 0.7798, 0.0056], ["O", "4a", 0.1225, 0.8422, 0.5258], ["O", "4a", 0.1386, 0.3634, 0.5996], ["O", "4a", 0.1997, 0.14, 0.135], ["O", "4a", 0.2061, 0.445, 0.9295], ["O", "4a", 0.2558, -0.0007, 0.8579]], "relaxed_in": "r²SCAN+U (U = 1 eV on Cr)", "starting_structure": "a measured one from the Crystallography Open Database"}, "ground_state": {"method": "r²SCAN+U", "program": "dft", "energy_above_hull_meV_per_atom": 0, "magnetic_order": "antiferromagnetic", "kind_of_order_is_decided_in_this_method": false}, "notes_on_the_results": {"notes": ["Every transition is moved up by 1.62 eV, which makes the least direct gap 3.61 eV, as in HSE06. The band gap in HSE06 is 3.58 eV, and without phonons nothing is absorbed between the two.", "The transition across r²SCAN+U's least direct gap, at a point near k = (0.25, 0.4, 0.17), is forbidden or nearly so: its Kane energy 2|p|²/m is under 0.01 eV. No transition at that point up to 3.0 eV higher has a mean Kane energy of 1 eV.", "Some polarisation reaches 1 per μm at 3.61 eV, and at 3.78 eV all of them do, a spread of 0.17 eV. By axis, it is first reached at 3.78 eV along a, 3.61 eV along b and 3.66 eV along c. In between, the strongest absorption falls back to 0.91 per μm, at 3.72 eV.", "Up to 11 eV, the mean ε₂, smoothed by 0.1 eV, has peaks of 0.80 at 4.1 eV, 0.36 at 5.1 eV, 4.8 at 7.3 eV and 5.3 at 8.5 eV.", "The remaining notes are on the crystal's structure and ground state.", "The magnetic order is undecided, since the lowest states are too close to rank with confidence."]}, "run_times": {"this_property": ["HSE06 single point with band energies (56 atoms, 8 k-points, bands at 6 k-points, spin-polarised): 9.8 min on 32 vCPUs (Intel Xeon).", "r²SCAN+U single point with independent-particle optics (56 atoms, 48 k-points, 24-point k-mesh for the optics, 525 bands, k·p interpolation between the k-points, spin-polarised): 6.1 min on 16 vCPUs (AMD EPYC).", "r²SCAN+U single point with independent-particle optics (56 atoms, 48 k-points, 1 k-point for the optics, 200 empty bands, spin-polarised): 11 min on 16 vCPUs (AMD EPYC).", "Together these used 9.8 vCPU-hours."]}}